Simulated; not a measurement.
{"formula": "Ti7SiN8", "space_group": "Fm-3m", "property": "core-level shift in X-ray photoemission", "of": {"line": "Si 2p", "reference": "silicon, in space group 227"}, "method": {"name": "r²SCAN without spin–orbit coupling, with a core electron lifted to the Fermi level on one atom in a supercell of 64 atoms, and the valence electrons relaxed (ΔSCF). Our own script subtracts the reference crystal's result", "program": "VASP 6.6.1, with our DFT code and pydefect 0.10.1 for a charged supercell's images", "known_error": "In our tests on 43 lines of metals it missed the measured shifts by 0.3 eV on average, and Pd's and Pt's in intermetallics were about 0.6 too high."}, "notes": ["The reference is counted from its valence band's top, so the shift is higher than it would be from its Fermi level, by up to its gap. The reference's hole is corrected for its periodic images, and that is subtracted with it.", "A positive shift is a higher binding energy than the reference's. The initial-state part is from the level's depth in the ground state, and the screening part is positive where the hole is screened less well than in the reference. Satellites, vibrations and surfaces are left out.", "The level's depth is from the crystal's own cell, and the screening part from two runs of the supercell with the same settings, with the hole and without. There the hole's atom is a species of its own, and the others may have softer PAW files.", "The reference was calculated at its measured structure."], "values": {"binding_energy_from_the_fermi_level_eV": 101.41, "binding_energy_shift_eV": 2.62, "initial_state_part_eV": 3.33, "screening_part_eV": -0.71, "counted_from": "the Fermi level", "reference_counted_from": "the valence band's top"}, "structure": {"cell": {"a": 8.403}, "sites": [["Ti", "4a", 0, 0, 0], ["Ti", "24d", 0, 0.25, 0.25], ["Si", "4b", 0.5, 0.5, 0.5], ["N", "8c", 0.25, 0.25, 0.25], ["N", "24e", 0.2688, 0, 0]], "relaxed_in": "r²SCAN", "starting_structure": "an ordered model of a disordered alloy, made by putting other elements into a structure from the Materials Project or the Crystallography Open Database and relaxing it with the learned potential PET-OMat"}, "ground_state": {"method": "r²SCAN", "program": "our DFT code", "energy_above_hull_meV_per_atom": 175, "magnetic_order": "none"}, "run_times": {"this_property": ["Our DFT code, r²SCAN DFPT permittivity and Born charges with their ground state (2 atoms, 9×9×9 k-mesh, further k-points of its own for the field's response): 3 s on 4 vCPUs (AMD EPYC).", "pydefect, image-charge correction: 2 s on 4 vCPUs (AMD EPYC).", "Its runs, timed or not, include those on its reference."]}}